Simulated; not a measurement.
{"title": "H₂O breaking the Si–O back bond of (*O)₂SiF(OH), on α-quartz SiO₂(0001) with 9.7 geminal silanols per nm²", "sort": "cleavage of a back bond", "process": "chemical etching, by neutral molecules or atoms in a vacuum, with no ions, light or solvent", "equation": "(*O)₂SiF(OH) + H₂O(g) → (*O)SiF(OH)₂ + *OH", "notation": "A star marks an atom that is bound to the rest of the solid, a dot a dangling bond, and (g) one molecule or atom in the gas.", "surface": "α-quartz SiO₂(0001) with 9.7 geminal silanols per nm². On the reacting Si atom, F took the place of OH.", "molecules": ["H₂O, water"], "series": [{"series": "A molecule breaks one of a surface atom's bonds (the proton's relay: none; the surface: α-quartz SiO₂(0001) with 9.7 geminal silanols per nm²; the site: 1; the bond: to *O (a back bond); the atom's end groups: F(OH); the atom's bonds to the solid: 2)", "what_changes": "the etchant", "here": "H₂O"}, {"series": "A molecule breaks one of a surface atom's bonds (the etchant: H₂O; the proton's relay: none; the surface: α-quartz SiO₂(0001) with 9.7 geminal silanols per nm²; the site: 1; the bond: to *O (a back bond); the atom's bonds to the solid: 2)", "what_changes": "the atom's end groups", "here": "F(OH)"}, {"series": "A molecule breaks one of a surface atom's bonds (the etchant: H₂O; the proton's relay: none; the atom's end groups: F(OH); the atom's bonds to the solid: 2; the kind of bond: one to the solid)", "what_changes": "the surface and its site", "here": "α-quartz SiO₂(0001) with 9.7 geminal silanols per nm²; site 1; (*O)₂SiF(OH); bond to *O (a back bond)"}], "method": {"slab": "The slab was cut from the bulk crystal, with five planes of Si. Its lowest layers are held at the bulk's places, and their cut bonds are capped with OH. Its top was annealed with the learned potential PET-MAD-S 1.6, and r²SCAN+rVV10 then chose among several forms. For this record DFT relaxed all but the 56 held atoms of the slab's 146 (Si₃₅H₂₇O₈₃F), in a periodic cell of 12.88 by 12.88 Å at 120° (1.44 nm²) that is 25 Å high.", "dft": "Plane-wave PAW DFT in our DFT code, with a cutoff of 570 eV (around which the plane waves fade out), the Γ point alone, Gaussian smearing of 0.01 eV and a dipole correction. Each gas is one molecule in a box, at the same cutoff. Structures were converged on r²SCAN+rVV10's own forces, to 0.03 eV/Å unless a doubt says otherwise, by our optimiser, in which a learned potential only chooses the next point. Each energy is then a single point with a search for lower electronic states, magnetic ones included. The values in HSE06-D3(BJ), rev-vdW-DF2, RPBE and ωB97M-V are such single points on r²SCAN+rVV10's structures, and not those methods' own minima or saddles. RPBE has no dispersion term, so can put a state that dispersion binds, as it does a large adsorbed molecule, far too high. VASP 6.6.1 repeated r²SCAN+rVV10's single points, with its own PAW datasets and a cutoff of 600 eV.", "search": "Paths were searched with the potential PET-MAD (PET-MAD-S 1.6, learned from r²SCAN without spin), with D3(BJ) added. From 2 choices of reacting atoms it relaxed 170 poses with the bonds half made, tried to climb from 20 of them to saddles, and drove the bonds from 16 other starts, and found 36 paths, repeats included. 7 of the lowest paths were then tried in DFT. The record gives one that runs downhill from the gas if there is one, and otherwise the lowest, preferring those without side reactions. Each saddle has a negative curvature in DFT, and was followed down on both sides. A lower path, or another reaction altogether, may exist. Any barrier between the gas and the path's start wasn't searched for in DFT. Beside those counts, a second search from 33 new starts, with another learned potential, offered DFT two further paths. The path that is given came from it. The lowest product was also sought by a second search, from new starts.", "clusters": "A value “on a cluster” is the slab's in ωB97M-V, plus the named method's less ωB97M-V's on H7FO4Si2, which is cut from each structure around the reacting atoms, with H on its 4 cut bonds. A gas is its own cluster. Those runs are our DFT code's, all-electron and scalar-relativistic, with the functionals in x2c-TZVPPall with added diffuse functions, and with no counterpoise correction. CCSD(T) is on restricted Hartree–Fock orbitals, with a frozen core and frozen natural orbitals, in x2c-TZVPPall, and MP2 adds the step to x2c-QZVPPall with diffuse functions, without extrapolating. Whatever the cluster leaves out, such as most of a molecule's binding by dispersion, stays the hybrid's. As a test of the cut, the change from r²SCAN+rVV10 to ωB97M-V in the barrier differs by 0.06 eV between cluster and slab, or 4% of that value. The lowest product has a cluster of its own, around its reacting atoms and any other changed bonds, which is cut from the surface before the step too. No test of that cut is given.", "zero_point_terms": "They are harmonic, from the vibrations of 10 atoms at and around the reacting bonds, with all the others held.", "warnings": "The optimiser's points go through the program's interface for dynamics, which can warn of a trajectory's energy whenever the search jumps to an unrelated structure. A real change of electronic state at a given structure shows against its single point, and is then listed as a doubt."}, "known_errors": ["Where 17 saddles from the same search were set against experiments, mostly for small molecules on silicon and metals, r²SCAN+rVV10's energy from the gas was off by 0.38 eV on average (70% of their mean size), and too low in 16. Against seven measured activation energies of eliminations from silanes, halodisilanes and germanes in the gas, r²SCAN+rVV10 with zero-point terms was off by 0.18 eV on average (8%), and missed our mark on the changes between like reactions (0.28 eV off, or about 100% of their mean size). On those molecules ωB97M-V (7%) and CCSD(T) (5%) met our marks. The highest step of one atom's removal didn't predict the measured activation energies of eight whole etches of Si and SiO₂, and missed our mark. Three of those, all by halogens or their atoms, had a stage for which no path to a stable product was found, and the other five were off by 0.8 eV on average (about 80%).", "In a random 44 steps with a whole barrier, a harder search from another seed moved that by a mean 0.04 eV (3%), and lowered no highest saddle by over 0.05 eV, but in two it found only a barrier 0.3 or 0.5 eV (5 or 48%) higher. Of eight with a partial or stray path, it lowered one by 1.05 eV (75% of those barriers' mean). Of 11 with no barrier, it gave a saddle in one. ", "Energies are electronic ones, extrapolated to no smearing, with no zero-point, thermal or entropy terms and no spin–orbit coupling. They hold for this slab and coverage, and the slab's size wasn't varied for this case."], "doubts": ["Some of these results are doubtful; see the notes after them."], "reacting_bonds": {"mechanism_searched": "The reacting Si atom gains OH, and the O atom from which it parts gains H.", "site_and_mechanism": "directly", "bonds_to_form": ["Si85–O147", "O77–H148"], "bonds_to_break": ["O147–H148", "Si85–O77"]}, "outcome": "One saddle was found on the path.", "values": [{"quantity": "barrier", "definition": "The energy of the saddle less that of the adsorbed complex. The path itself starts 0.91 eV above the latter, and no barrier between those two was calculated.", "eV": {"r²SCAN+rVV10": 1.55, "CCSD(T) on a cluster": 1.74, "HSE06-D3(BJ)": 1.64, "rev-vdW-DF2": 1.53, "RPBE": 1.84, "ωB97M-V": 1.62, "r²SCAN+rVV10 in VASP": 1.55}, "agreement": "The slab's 4 methods with dispersion span 0.11 eV, or 7% of r²SCAN+rVV10's value.", "zero_point_term_to_add_eV": {"r²SCAN+rVV10": -0.09}}, {"quantity": "saddle's energy from the gas", "definition": "The energy of the saddle less that of the reactants apart. It's negative where the saddle lies below the gas's level.", "eV": {"r²SCAN+rVV10": 0.98, "CCSD(T) on a cluster": 1.22, "HSE06-D3(BJ)": 1.12, "rev-vdW-DF2": 1.03, "RPBE": 1.63, "ωB97M-V": 1.1, "r²SCAN+rVV10 in VASP": 0.98}, "agreement": "The slab's 4 methods with dispersion agree on the sign, and span 0.14 eV, or 14% of r²SCAN+rVV10's value. RPBE, without dispersion, has the same sign as r²SCAN+rVV10.", "zero_point_term_to_add_eV": {"r²SCAN+rVV10": 0.01}}, {"quantity": "reverse barrier", "definition": "The energy of the saddle less that of the path's end.", "eV": {"r²SCAN+rVV10": 1.1, "CCSD(T) on a cluster": 1.22, "HSE06-D3(BJ)": 1.11, "rev-vdW-DF2": 1.03, "RPBE": 1.14, "ωB97M-V": 1.17, "r²SCAN+rVV10 in VASP": 1.1}, "agreement": "The slab's 4 methods with dispersion span 0.14 eV, or 13% of r²SCAN+rVV10's value.", "zero_point_term_to_add_eV": {"r²SCAN+rVV10": -0.08}}, {"quantity": "adsorption energy", "definition": "The energy of the adsorbed complex less that of the reactants apart. It's negative where the gas binds, before it reacts. Only places near the reacting sites were searched.", "eV": {"CCSD(T) on a cluster": -0.52, "HSE06-D3(BJ)": -0.52, "rev-vdW-DF2": -0.5, "RPBE": -0.21, "ωB97M-V": -0.51}, "zero_point_term_to_add_eV": {"r²SCAN+rVV10": 0.09}}, {"quantity": "reaction energy", "definition": "The energy of the path's end less that of the reactants apart. It's negative where the step releases energy. The product is the minimum in which this path ends, and may not be the lowest.", "eV": {"r²SCAN+rVV10": -0.12, "CCSD(T) on a cluster": 0.0, "HSE06-D3(BJ)": 0.01, "rev-vdW-DF2": 0.0, "RPBE": 0.49, "ωB97M-V": -0.07, "r²SCAN+rVV10 in VASP": -0.12}, "agreement": "The slab's 4 methods with dispersion lie on both sides of zero, and span 0.13 eV, or 108% of r²SCAN+rVV10's value. RPBE, without dispersion, has the opposite sign to r²SCAN+rVV10.", "zero_point_term_to_add_eV": {"r²SCAN+rVV10": 0.09}}, {"quantity": "reaction energy to the lowest product found", "definition": "The same equation's energy, to the lowest product of a separate search over sites and conformers, which a learned potential proposed and DFT relaxed. No path to that product was calculated. This case's series take this value. Its route or site: directly. In it O77 is bonded to H148 and Si70; Si85 is bonded to F146, O138, O147 and O78; O147 is bonded to H149 and Si85; H148 is bonded to O77.", "eV": {"r²SCAN+rVV10": -0.21, "CCSD(T) on a cluster": -0.09, "HSE06-D3(BJ)": -0.08, "rev-vdW-DF2": -0.12, "RPBE": 0.25, "ωB97M-V": -0.14, "r²SCAN+rVV10 in VASP": -0.21}, "agreement": "The slab's 4 methods with dispersion agree on the sign, and span 0.13 eV, or 62% of r²SCAN+rVV10's value. RPBE, without dispersion, has the opposite sign to r²SCAN+rVV10."}], "rate_constants": {"about": "log₁₀ of rates in s⁻¹ over one saddle at one site, by harmonic transition-state theory. Each takes its method's energies, and r²SCAN+rVV10's quantum vibrations of the atoms that the zero-point terms cover, with those under 50 cm⁻¹ raised to that. The spread is that of the methods with dispersion. It isn't the whole error, since tunnelling, other paths, anharmonic motion and the other atoms' entropy are left out. None is given where a barrier is too low for the theory, or from a molecule that the method binds by under 3kT. They haven't been checked against measurements, and aren't rates of growth or etching.", "tables": [{"of": "From the gas over the saddle. It's for a free site and an ideal gas at 1 Torr, and holds while adsorbed molecules mostly desorb again. None is given where they would mostly fill the site.", "rates": [{"celsius": 25, "log10_per_second": {"r²SCAN+rVV10": -14.5, "CCSD(T) on a cluster": -18.5, "HSE06-D3(BJ)": -16.8, "rev-vdW-DF2": -15.3, "RPBE": -25.4, "ωB97M-V": -16.5}, "spread_in_decades": 4.0}, {"celsius": 250, "log10_per_second": {"r²SCAN+rVV10": -7.5, "CCSD(T) on a cluster": -9.8, "HSE06-D3(BJ)": -8.8, "rev-vdW-DF2": -8.0, "RPBE": -13.7, "ωB97M-V": -8.7}, "spread_in_decades": 2.3}, {"celsius": 600, "log10_per_second": {"r²SCAN+rVV10": -3.6, "CCSD(T) on a cluster": -5.0, "HSE06-D3(BJ)": -4.4, "rev-vdW-DF2": -3.9, "RPBE": -7.4, "ωB97M-V": -4.3}, "spread_in_decades": 1.4}]}, {"of": "From the adsorbed complex over the saddle. The molecule can desorb instead, so this doesn't rank gases by how readily they react.", "rates": [{"celsius": 25, "log10_per_second": {"r²SCAN+rVV10": -12.8, "CCSD(T) on a cluster": -15.9, "HSE06-D3(BJ)": -14.2, "rev-vdW-DF2": -12.4, "RPBE": -17.7, "ωB97M-V": -13.8}, "spread_in_decades": 3.5}, {"celsius": 250, "log10_per_second": {"r²SCAN+rVV10": -2.2, "CCSD(T) on a cluster": -4.0, "HSE06-D3(BJ)": -3.1, "rev-vdW-DF2": -2.0, "RPBE": null, "ωB97M-V": -2.9}, "spread_in_decades": 2.0}, {"celsius": 600, "log10_per_second": {"r²SCAN+rVV10": 3.3, "CCSD(T) on a cluster": 2.3, "HSE06-D3(BJ)": 2.8, "rev-vdW-DF2": 3.5, "RPBE": null, "ωB97M-V": 3.0}, "spread_in_decades": 1.2}]}, {"of": "Backwards from the path's end over the saddle.", "rates": [{"celsius": 25, "log10_per_second": {"r²SCAN+rVV10": -4.8, "CCSD(T) on a cluster": -6.9, "HSE06-D3(BJ)": -5.0, "rev-vdW-DF2": -3.8, "RPBE": -5.6, "ωB97M-V": -6.2}, "spread_in_decades": 3.1}, {"celsius": 250, "log10_per_second": {"r²SCAN+rVV10": 2.5, "CCSD(T) on a cluster": 1.4, "HSE06-D3(BJ)": 2.4, "rev-vdW-DF2": 3.1, "RPBE": 2.1, "ωB97M-V": 1.8}, "spread_in_decades": 1.7}, {"celsius": 600, "log10_per_second": {"r²SCAN+rVV10": 6.4, "CCSD(T) on a cluster": 5.7, "HSE06-D3(BJ)": 6.4, "rev-vdW-DF2": 6.8, "RPBE": 6.2, "ωB97M-V": 6.0}, "spread_in_decades": 1.1}]}]}, "states": {"about": "All of these are r²SCAN+rVV10's, unless a key names another method. An atom's number is its place in the cell, and a bonded neighbour is any atom within about 1.3 times the sum of the covalent radii, which at a saddle can be a mere contact. Energies count from the surface before the step, with any arriving gas far away. An imaginary wavenumber is from DFT's curvature along a direction that the optimiser's model gave, so its size is a lower limit. Stiff vibrations are the harmonic ones above 1300 cm⁻¹, of the atoms around the reacting bonds alone. A slab's gap and edges are those of the whole thin slab at its k-points, surface states and underside included, so they aren't the material's own. Where a molecule has no bound empty level, its LUMO is a state of its box. The dipole is the whole cell's, and is positive where its positive end is on top.", "in_order": [{"state": "the surface before the step", "is": "a minimum", "lengths_Å": {"Si85–O77": 1.61}, "stiff_vibrations_per_cm": [3358], "bonded_neighbours_Å": {"O77": "Si85 1.61, Si70 1.62", "Si85": "F146 1.59, O138 1.61, O78 1.61, O77 1.61"}, "bader_charges_e": {"O77": -1.68, "Si85": 3.36}, "gap_eV": {"r²SCAN+rVV10": 6.28, "HSE06-D3(BJ)": 7.47}, "band_edges_from_the_vacuum_eV": {"r²SCAN+rVV10": {"highest_filled": -8.2, "lowest_empty": -1.92}, "HSE06-D3(BJ)": {"highest_filled": -9.13, "lowest_empty": -1.66}}, "dipole_e_Å": -0.08, "angles_deg": {"Si85–O77–Si70": 142}}, {"state": "the arriving gas", "is": "a molecule of H₂O", "lengths_Å": {"O147–H148": 0.96}, "stiff_vibrations_per_cm": [1643, 3811, 3912], "bonded_neighbours_Å": {"O147": "H148 0.96, H149 0.96", "H148": "O147 0.96"}, "bader_charges_e": {"O147": -1.14}, "homo_lumo_gap_eV": {"r²SCAN+rVV10": 7.22, "HSE06-D3(BJ)": 7.97}}, {"state": "the adsorbed complex", "is": "a minimum off the path, the lowest that was found with the gas whole, which may lie at another site", "lengths_Å": {"O147–H148": 0.96, "O147–H139": 1.75, "H149–F146": 2.23}, "stiff_vibrations_per_cm": [1631, 3375, 3740, 3869], "bonded_neighbours_Å": {"H139": "O132 0.99", "F146": "Si85 1.58", "O147": "H148 0.96, H149 0.97", "H148": "O147 0.96", "H149": "O147 0.97"}, "bader_charges_e": {"H139": 0.66, "F146": -0.87, "O147": -1.17, "H148": 0.59, "H149": 0.62, "sum over the atoms from the gas": 0.03}, "gap_eV": {"r²SCAN+rVV10": 6.41, "HSE06-D3(BJ)": 7.61}, "dipole_e_Å": -0.03}, {"state": "the path's start", "is": "a minimum", "energy_eV": 0.34, "lengths_Å": {"Si85–O147": 1.87, "O77–H148": 2.48, "O147–H148": 1.02, "Si85–O77": 1.7}}, {"state": "the saddle", "is": "a saddle", "energy_eV": 0.98, "lengths_Å": {"Si85–O147": 1.81, "O77–H148": 1.3, "O147–H148": 1.15, "Si85–O77": 1.9}, "angles_deg": {"H148–O147–Si85": 81, "O77–Si85–O147": 74, "O147–H148–O77": 130, "Si85–O77–H148": 75}, "imaginary_wavenumber_per_cm": 872, "stiff_vibrations_per_cm": [1394, 1918, 3676, 3725], "bonded_neighbours_Å": {"O77": "Si70 1.64, Si85 1.90", "Si85": "O78 1.61, O138 1.62, O147 1.81, O77 1.90, F146 1.65", "O147": "H149 0.97, H148 1.15, Si85 1.81", "H148": "O147 1.15"}, "bader_charges_e": {"O77": -1.58, "Si85": 3.35, "O147": -1.35, "H148": 0.65, "sum over the atoms from the gas": -0.06}, "gap_eV": {"r²SCAN+rVV10": 6.4, "HSE06-D3(BJ)": 7.56}, "dipole_e_Å": 0.12}, {"state": "the path's end", "is": "a minimum", "energy_eV": -0.12, "lengths_Å": {"Si85–O147": 1.63, "O77–H148": 0.97, "O147–H148": 2.93, "Si85–O77": 2.67}, "stiff_vibrations_per_cm": [3552, 3699, 3741], "bonded_neighbours_Å": {"O77": "H148 0.97, Si70 1.63", "Si85": "O138 1.60, O78 1.61, O147 1.63, F146 1.61", "O147": "H149 0.97, Si85 1.63", "H148": "O77 0.97"}, "bader_charges_e": {"O77": -1.45, "Si85": 3.36, "O147": -1.46, "H148": 0.61, "sum over the atoms from the gas": -0.2}, "gap_eV": {"r²SCAN+rVV10": 6.44, "HSE06-D3(BJ)": 7.62}, "dipole_e_Å": -0.11}]}, "structures": {"about": "Positions in Å of the reacting groups and the atoms that hold them, with the vacuum along +z. The minima and saddles are r²SCAN+rVV10's. The slab is periodic in its plane, so two bonded atoms may be printed a cell apart.", "the path's start": "Si70 -5.90 9.09 12.53; O77 -4.97 10.28 13.09; O78 -2.73 11.19 13.73; Si85 -3.87 10.22 14.39; O138 -3.68 8.60 14.33; F146 -3.13 10.35 15.91; O147 -5.27 11.00 15.36; H148 -6.25 10.85 15.13; H149 -5.12 10.91 16.31", "the saddle": "Si70 -5.93 9.09 12.54; O77 -5.03 10.34 13.09; O78 -2.67 11.14 13.70; Si85 -3.75 10.24 14.49; O138 -3.76 8.63 14.32; F146 -3.01 10.29 15.96; O147 -5.10 11.28 15.10; H148 -5.52 11.04 14.06; H149 -5.72 10.93 15.76", "the path's end": "Si70 -5.99 9.05 12.50; O77 -5.19 10.40 12.93; O78 -2.64 11.25 13.82; Si85 -3.45 10.46 14.96; O138 -3.57 8.93 14.54; F146 -2.47 10.54 16.23; O147 -4.76 11.27 15.51; H148 -5.71 11.20 12.74; H149 -5.64 10.98 15.21"}, "notes_on_the_results": {"doubts": ["The path's start lies 0.91 eV above the adsorbed complex. No path up to it was converged, so a higher saddle may lie there."]}, "run_times": ["r²SCAN+rVV10 relaxation in our DFT code, with the learned potential PET-MAD choosing the steps, 10 runs (146 to 149 atoms): 42 to 180 s each on 16 vCPUs (AMD EPYC, Intel Xeon).", "r²SCAN+rVV10 single point in our DFT code, with a search for lower electronic states, 13 runs (146 to 149 atoms): 56 to 170 s each on 16 vCPUs (AMD EPYC, Intel Xeon).", "search for the lowest product with the learned potential PET-MAD and D3(BJ) (149 atoms): 683 s on 16 vCPUs (AMD EPYC).", "search for the step's paths with the learned potential PET-MAD and D3(BJ) (149 atoms): 2,120 s on 16 vCPUs (Intel Xeon).", "starts for a second search with the learned potential PET-MAD and D3(BJ) (149 atoms): 671 s on 8 vCPUs (AMD EPYC).", "searches for saddles and their ends with a learned potential, and not DFT (149 atoms): 67 s on one shared H100.", "single points on a second search's paths with the learned potential PET-MAD and D3(BJ) (149 atoms): 116 s on 4 vCPUs (Intel Xeon).", "r²SCAN+rVV10 relaxation of a molecule in our DFT code, with the learned potential PET-MAD choosing the steps (3 atoms): 12 s on 8 vCPUs (AMD EPYC).", "r²SCAN+rVV10 single point of a molecule in our DFT code, with a search for lower electronic states (3 atoms): 12 s on 8 vCPUs (AMD EPYC).", "r²SCAN+rVV10 search for saddles and their ends in our DFT code, with the learned potential PET-MAD choosing the steps (149 atoms): 867 s on 16 vCPUs (AMD EPYC).", "first guesses at the step's saddles with the learned potential PET-MAD and D3(BJ) (149 atoms): 384 s on 16 vCPUs (Intel Xeon).", "relaxations with a learned potential, and not DFT (149 atoms): 63 s on one shared H100.", "checks of the proposed structures with the learned potential PET-MAD and D3(BJ) (149 atoms): 21 s on 8 vCPUs (AMD EPYC).", "rev-vdW-DF2 single point in our DFT code, with a search for lower electronic states, 2 runs (146 to 149 atoms): 37 to 61 s each on 16 vCPUs (AMD EPYC).", "RPBE single point in our DFT code, with a search for lower electronic states, 2 runs (146 to 149 atoms): 30 to 45 s each on 16 vCPUs (AMD EPYC, Intel Xeon 6975P-C).", "HSE06-D3(BJ) single point in our DFT code, with a search for lower electronic states (149 atoms): 192 s on 16 vCPUs (AMD EPYC).", "ωB97M-V single point in our DFT code, with a search for lower electronic states (149 atoms): 1,417 s on 16 vCPUs (Intel Xeon).", "rev-vdW-DF2 single point of a molecule in our DFT code, with a search for lower electronic states (3 atoms): 13 s on 8 vCPUs (AMD EPYC).", "RPBE single point of a molecule in our DFT code, with a search for lower electronic states (3 atoms): 6 s on 8 vCPUs (AMD EPYC).", "HSE06-D3(BJ) single point of a molecule in our DFT code, with a search for lower electronic states (3 atoms): 12 s on 8 vCPUs (AMD EPYC).", "ωB97M-V single point of a molecule in our DFT code, with a search for lower electronic states (3 atoms): 32 s on 8 vCPUs (AMD EPYC).", "HSE06-D3(BJ) single point in our DFT code, with a search for lower electronic states (146 atoms): 12 s on one H200.", "ωB97M-V single point in our DFT code, with a search for lower electronic states (146 atoms): 25 s on one H200.", "rev-vdW-DF2 single points on 3 structures in our DFT code, with a search for lower electronic states (149 atoms): 150 s on 16 vCPUs (Intel Xeon).", "RPBE single points on 3 structures in our DFT code, with a search for lower electronic states (149 atoms): 82 s on 16 vCPUs (AMD EPYC).", "HSE06-D3(BJ) single points on 3 structures in our DFT code, with a search for lower electronic states (149 atoms): 35 s on one H200.", "ωB97M-V single points on 3 structures in our DFT code, with a search for lower electronic states (149 atoms): 66 s on one H200.", "r²SCAN+rVV10 force constants by finite differences in our DFT code, 4 runs (146 to 149 atoms): 369 to 981 s each on 16 vCPUs (AMD EPYC, Intel Xeon).", "r²SCAN+rVV10 force constants by finite differences in our DFT code (3 atoms): 34 s on 8 vCPUs (AMD EPYC).", "single points of a molecule or a capped cluster in HSE06-D3(BJ), ωB97M-V, r²SCAN+rVV10, in a triple-zeta basis, in our DFT code, 6 runs (3 to 14 atoms): 4 to 12 s each on 8 vCPUs (AMD EPYC, AMD EPYC 9755).", "CCSD(T) of a molecule or a capped cluster in a triple-zeta basis, with MP2 in a quadruple-zeta one, in our DFT code, 5 runs (11 to 14 atoms): 16 to 47 s each on 16 vCPUs (AMD EPYC, AMD EPYC 9755).", "CCSD(T) of a molecule or a capped cluster in a triple-zeta basis, with MP2 in a quadruple-zeta one, in our DFT code (3 atoms): 4 s on 8 vCPUs (AMD EPYC)."]}